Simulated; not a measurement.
{"formula": "C10H10Cl2N2OS", "space_group": "P-1", "property": "spin–orbit splittings at the band edges", "method": {"name": "r²SCAN with spin–orbit coupling", "program": "dft", "known_error": "In our tests on 11 semiconductors with no atom heavier than tellurium, r²SCAN's split-off energies were typically 5% under the measured ones (in Carrier and Wei, arXiv:cond-mat/0403409), while its gaps are usually too narrow, and its spin splittings have had only one test against measurement (Sakano et al., arXiv:1205.3005)."}, "notes": ["The bands, and so the gap, were made self-consistent with spin–orbit coupling, with no atom moved.", "The crystal has an inversion, which with time reversal keeps every level twofold, so no band's spins are split.", "Coordinates of k are in the reciprocal axes of the conventional cell.", "The remaining notes are on the crystal's structure and ground state.", "In a crystal of molecules, the gap in r²SCAN+rVV10 was typically 35 to 45% narrower than by G₀W₀ in our tests."], "structure": {"cell": {"a": 5.335, "b": 8.783, "c": 12.311, "alpha": 100.58, "beta": 94.16, "gamma": 92.9}, "sites": [["C", "2i", 0.0421, 0.3306, 0.2488], ["C", "2i", 0.0284, 0.766, 0.8526], ["C", "2i", 0.1073, 0.6733, 0.6644], ["C", "2i", 0.2363, 0.3143, 0.7346], ["C", "2i", 0.2441, 0.8646, 0.8673], ["C", "2i", 0.3248, 0.7733, 0.6771], ["C", "2i", 0.351, 0.1435, 0.4406], ["C", "2i", 0.3642, 0.308, 0.6287], ["C", "2i", 0.3697, 0.4254, 0.832], ["C", "2i", 0.3927, 0.8692, 0.7798], ["H", "2i", 0.054, 0.5983, 0.5847], ["H", "2i", 0.0443, 0.35, 0.7201], ["H", "2i", 0.1184, 0.1217, 0.5617], ["H", "2i", 0.2098, 0.4084, 0.2605], ["H", "2i", 0.2143, 0.1973, 0.753], ["H", "2i", 0.2513, 0.4473, 0.9007], ["H", "2i", 0.2973, 0.9374, 0.9473], ["H", "2i", 0.4312, 0.5352, 0.8105], ["H", "2i", 0.4068, 0.6738, 0.5195], ["H", "2i", 0.4388, 0.0543, 0.2081], ["O", "2i", 0.4612, 0.5999, 0.3814], ["N", "2i", 0.2629, 0.1926, 0.5439], ["N", "2i", 0.4627, 0.7637, 0.5839], ["S", "2i", 0.2202, 0.9791, 0.362], ["Cl", "2i", 0.1559, 0.2374, 0.0374], ["Cl", "2i", 0.3513, 0.6552, 0.1162]], "relaxed_in": "r²SCAN+rVV10", "starting_structure": "a measured one from the Crystallography Open Database"}, "values": {"r²SCAN_gap_without_the_coupling_eV": 2.86, "r²SCAN_gap_with_the_coupling_eV": 2.86, "valence_top_at": "near k = (0.46, 0.21, −0.58)", "conduction_bottom_at": "zone-boundary point k = (0.5, −0.5, 0.5)", "valence_spin_splitting_meV": 0, "valence_spin_splitting_coefficient_α_eV_Å": 0, "conduction_spin_splitting_meV": 0, "conduction_spin_splitting_coefficient_α_eV_Å": 0}, "ground_state": {"method": "r²SCAN+rVV10", "program": "dft", "energy_above_hull_meV_per_atom": 269, "magnetic_order": "none"}, "notes_on_the_results": {"notes": ["Without the coupling, neither edge is a threefold level that lies clear of the other bands, so no split-off energy is given.", "The remaining notes are on the crystal's structure and ground state.", "Its volume ends 6% smaller than in the measured structure from which it began. The calculation leaves out thermal and zero-point expansion."]}, "run_times": {"this_property": ["r²SCAN single point, 2 runs (52 atoms): 6 s (20 k-points) and 19 s (84 k-points) on 16 vCPUs.", "r²SCAN single point with band energies, 2 runs (52 atoms, 20 k-points): 9 s (bands at 14 k-points) and 27 s (bands at 82 k-points) on 16 vCPUs.", "r²SCAN+SOC single point with band energies (52 atoms, 20 k-points, with a search for the band edges over many further k-points): 63 s on 16 vCPUs (Intel Xeon).", "Together these used 33 vCPU-minutes."]}}